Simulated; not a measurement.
{"formula": "SrCu2GeSe4", "space_group": "Pmn2_1", "property": "relaxed structure and formation energy", "method": {"name": "r²SCAN+rVV10", "program": "dft"}, "notes": ["A learned potential took the relaxation's first steps, and DFT finished it. No distortion of lower symmetry was looked for, except any that an order of spins or orbitals brings, so the crystal may be unstable against one.", "The hull is built from a list of measured and predicted phases of these elements, in the same method. Most of those were relaxed by a learned potential and then loosely by DFT, which in a few left the potential's cell as it was.", "In our tests the cohesive energies of 22 transition metals missed by 0.4 eV per atom on average, and a compound carries its elements' errors in proportion.", "A label such as Se1 counts that element's sites, in the structure's order.", "r²SCAN+rVV10 puts Cu's and Ag's filled d levels too high, so such a compound's gap is typically 0.6 to 1.1 eV too narrow, and can close."], "structure": {"cell": {"a": 9.042, "b": 6.474, "c": 6.635}, "sites": [["Sr", "2a", 0, 0.2899, 0], ["Cu", "4b", 0.2487, 0.6933, 0.0368], ["Ge", "2a", 0, 0.8033, 0.5138], ["Se", "2a", 0, 0.1627, 0.5624], ["Se", "2a", 0, 0.7834, 0.1539], ["Se", "4b", 0.2021, 0.6439, 0.6795]], "relaxed_in": "r²SCAN+rVV10", "before_relaxation": {"source": "a calculated one from the Alexandria database", "space_group": "Pmn2_1", "cell": {"a": 9.122, "b": 6.651, "c": 6.741}, "sites": [["Sr", "2a", 0, 0.241, 0], ["Cu", "4b", 0.2481, 0.6831, 0.0123], ["Ge", "2a", 0, 0.8086, 0.4965], ["Se", "2a", 0, 0.1661, 0.5491], ["Se", "2a", 0, 0.7708, 0.1377], ["Se", "4b", 0.204, 0.6461, 0.6565]]}}, "values": {"formation_energy_eV_per_atom": -0.74, "energy_above_hull_meV_per_atom": 80, "cohesive_energy_eV_per_atom": 3.87, "band_gap_eV": 0.89, "gap_is_direct": false, "least_direct_gap_eV": 0.94, "density_g_per_cm3": 5.16, "volume_Å3_per_atom": 24.28, "magnetic_order": "none", "dimensions_of_bonding": 3, "is_polar": true, "nearest_neighbours_Å": {"Ge–Se": 2.35, "Cu–Se": 2.42, "Sr–Se": 2.98}, "neighbours": {"Sr": "8 Se at 2.98 to 3.82 Å and 4 Cu (2 at 3.45 and 2 at 3.82 Å)", "Cu": "4 Se at 2.42 to 2.46 Å [CuSe₄, with angles of 98 to 137°]", "Ge": "4 Se (1 at 2.35, 2 at 2.37 and 1 at 2.39 Å) [GeSe₄ tetrahedron, angles 101 to 116°]", "Se1": "1 Ge at 2.35 Å, 2 Cu at 2.46 Å and 2 Sr at 3.02 and 3.82 Å", "Se2": "1 Ge at 2.39 Å, 2 Cu at 2.45 Å and 2 Sr at 3.35 and 3.43 Å", "Se3": "1 Ge at 2.37 Å, 2 Cu at 2.42 and 2.43 Å and 2 Sr at 2.98 and 3.62 Å"}, "shortest_distances_of_other_pairs_Å": {"Cu–Ge": 3.94}, "lowest_mixture_of_other_formulas": [{"formula": "Cu3GeSe4", "space_group": "I-42m", "share_of_atoms": 0.667, "formation_energy_eV_per_atom": -0.299, "structure_is_from": "OQMD"}, {"formula": "SrSe", "space_group": "Fm-3m", "share_of_atoms": 0.194, "formation_energy_eV_per_atom": -2.388, "structure_is_from": "the Materials Project"}, {"formula": "Sr2Ge2Se5", "space_group": "P2_1/c", "share_of_atoms": 0.125, "formation_energy_eV_per_atom": -1.252, "structure_is_from": "the Materials Project"}, {"formula": "Ge", "share_of_atoms": 0.014}], "energy_above_that_mixture_meV_per_atom": 80}, "measured": ["Measured on Cu2SrGeSe4 (orthorhombic, Ama2): density 5.279 g/cm³ (single crystal, from X-ray cell)."], "notes_on_the_results": {"notes": ["Through its 8 Se, Sr shares faces with 2 Cu, edges with 4 Cu and 2 Ge, and corners with 8 Sr, 2 Cu and 4 Ge. Through its 4 Se, Cu shares a face with 1 Sr, edges with 2 Sr, and corners with 1 Sr, 4 Cu (Cu–Se–Cu 118 to 135°) and 4 Ge. Through its 4 Se, Ge shares edges with 2 Sr, and corners with 4 Sr and 8 Cu.", "The formation energy is relative to fcc Sr (ferromagnetic in r²SCAN+rVV10, unlike the real metal; the moments lower that metal by about 8 meV per Sr atom), fcc Cu, diamond Ge and trigonal Se.", "Another structure of this formula, one from the Materials Project in space group Ama2, lies 67 meV per atom below the crystal. That structure has a formation energy of −0.807 eV per atom and 23.4 Å³ per atom, and is listed with 16 atoms in its primitive cell. On its own mesh of k-points, that structure's gap is 0.9 eV in r²SCAN+rVV10 (a full calculation, which looks between those k-points, may find it up to 1 eV narrower, or closed). The Materials Project or the COD lists a sample in that space group.", "No moments survive from a start with parallel spins.", "The band gap is indirect, from the zone-boundary point k = (0, 0.5, 0) to Γ. The least direct gap lies at Γ. Here k is in the reciprocal axes of the conventional cell."], "on_the_method": {"known_error": "On compounds with a large volume per atom in our tests, it missed measured formation enthalpies by 0.06 eV per atom and volumes by 1.7% on average. Its competing phases and elements may have used any of our builds. Put on one zero, their energies agreed within 0.13 meV per atom in nine of ten, but about one magnetic run in fifty ended in another state."}}, "run_times": {"relaxation_and_ground_state": ["The learned potential PET-MAD, first guess at the structure, which DFT may not use (16 atoms): 14 s on 4 vCPUs (AMD EPYC).", "r²SCAN+rVV10 single point, 2 runs (16 atoms): 38 s (24 k-points, spin-polarised) and 56 s (96 k-points) on 4 vCPUs (Intel Xeon).", "r²SCAN+rVV10 single point (16 atoms, 128 k-points): 21 s on 16 vCPUs (Intel Xeon).", "r²SCAN+rVV10 relaxation (16 atoms, 72 k-points, 7 steps): 36 s on 16 vCPUs (Intel Xeon).", "r²SCAN+rVV10 single point with band energies, 3 runs (16 atoms, 72 k-points): from 14 s (bands at 8 k-points) to 52 s (bands at 90 k-points) on 16 vCPUs (Intel Xeon), summing to 86 s.", "Together these used 45 vCPU-minutes."]}}